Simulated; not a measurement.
{"formula": "Ca5Cu", "space_group": "Pmma", "property": "Bader charges", "method": {"name": "r²SCAN, with Bader's analysis of the density", "program": "our DFT code", "known_error": "In our tests on over 100 crystals, our DFT code's and VASP's mean charges of an element differed by 0.01 e in the median, and by about 0.3 e at most, in perchlorates, where our DFT code's match a calculation with all the electrons."}, "notes": ["A Bader charge is not an oxidation state: in a salt it's usually smaller, and in an alloy it also counts how the atoms share the space.", "Our own script averages the atoms' charges, and gives any maximum of the density on a bond between two like atoms of a non-metal or metalloid to those atoms."], "caution": "Some of these results are doubtful; see the notes after them.", "values": {"mean_charges_e": null}, "structure": {"cell": {"a": 10.921, "b": 4.237, "c": 9.381}, "sites": [["Ca", "2a", 0, 0, 0], ["Ca", "2e", 0.25, 0, 0.4012], ["Ca", "2f", 0.25, 0.5, 0.0551], ["Ca", "4j", 0.0765, 0.5, 0.6881], ["Cu", "2e", 0.25, 0, 0.8206]], "relaxed_in": "r²SCAN", "starting_structure": "a calculated one from the Alexandria database"}, "ground_state": {"method": "r²SCAN", "program": "our DFT code", "energy_above_hull_meV_per_atom": 49, "magnetic_order": "ferromagnetic", "kind_of_order_is_decided_in_this_method": false}, "notes_on_the_results": {"notes": ["A run for this analysis departs from the ground state's: a moment differs by 0.74 μB. So one of the two isn't converged, or they are in different states. For that reason its figures, which follow, don't count as the crystal's values.", "Bader charges, in e, as each element's mean: Cu −2.89.", "The density has maxima away from the nuclei, whose 1.28 electrons per formula unit belong to no atom.", "Some are so faint that a small change of the density could remove them. Ca has +0.83 e with them and about +0.58 without, so its charge is not settled.", "The atoms' regions have mean volumes, in Å³, of: Ca 27.0 and Cu 57.9. They leave out 11% of the cell, where the density is under 0.001 electrons per bohr³ or belongs to no atom.", "The remaining notes are on the crystal's structure and ground state.", "The magnetic order is undecided, since a rougher run with opposed spins, which are slight within the atomic spheres, ended near or below parallel spins and wasn't followed up. DFT often gives a metal weak moments that the real one lacks, so this one's may not be real."]}, "run_times": {"this_property": ["Our DFT code, r²SCAN single point with Bader charges, 2 runs (12 atoms, 216 k-points, spin-polarised): 84 s to 1.8 min each on 16 vCPUs (AMD EPYC)."]}}